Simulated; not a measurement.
{"formula": "GaPTeSe3", "space_group": "P1", "property": "infrared spectrum", "method": {"name": "r²SCAN+rVV10, from the harmonic vibrations at Γ and the Born charges, with the response to a field in r²SCAN", "program": "dft", "known_error": "In our tests of r²SCAN on 200 measured infrared and Raman lines of 41 crystals, half of the frequencies were within 1.6% and nine in ten within 7%, soft ones worst, but no intensity was compared with a measurement."}, "notes": ["By symmetry, the optical modes are 15A, seen in both Raman and infrared spectra.", "Only a few kinds of bond are examined in naming a mode's motion, so it may also stretch others.", "The lines are at their harmonic, transverse frequencies. Stability away from Γ wasn't calculated. Intensities are areas, averaged over directions and for a mole of the formula as it's written. A relative one has the largest as 100. Only the main shares of the kinetic energy are given.", "The values leave out spin–orbit coupling.", "The remaining notes are on the crystal's structure and ground state.", "Without spin–orbit coupling, a narrow gap in r²SCAN+rVV10 of a compound of Sb, Te, Hg or Tl can be too wide as well as too narrow."], "caution": "Some of these results are doubtful; see the notes after them.", "values": {"infrared_active_lines": 15, "strongest_line_cm-1": 372, "its_intensity_km_per_mol": 212, "total_intensity_km_per_mol": 1231, "highest_polar_longitudinal_frequency_cm-1": 420, "lines": [{"frequency_cm-1": 51, "symmetry": "A", "relative_intensity": 5, "raman_active": true, "kinetic_energy": "Se 52%, Te 40%"}, {"frequency_cm-1": 62, "symmetry": "A", "relative_intensity": 8, "raman_active": true, "kinetic_energy": "Se 79%"}, {"frequency_cm-1": 86, "symmetry": "A", "relative_intensity": 0, "raman_active": true, "kinetic_energy": "Se 68%, Te 28%"}, {"frequency_cm-1": 107, "symmetry": "A", "relative_intensity": 21, "raman_active": true, "kinetic_energy": "Se 60%, Ga 32%"}, {"frequency_cm-1": 113, "symmetry": "A", "relative_intensity": 9, "raman_active": true, "kinetic_energy": "Te 39%, Se 36%, Ga 20%"}, {"frequency_cm-1": 120, "symmetry": "A", "relative_intensity": 2, "raman_active": true, "kinetic_energy": "Se 63%"}, {"frequency_cm-1": 150, "symmetry": "A", "relative_intensity": 3, "raman_active": true, "kinetic_energy": "Se 61%, Te 27%"}, {"frequency_cm-1": 161, "symmetry": "A", "relative_intensity": 2, "raman_active": true, "kinetic_energy": "Se 73%"}, {"frequency_cm-1": 200, "symmetry": "A", "relative_intensity": 18, "raman_active": true, "kinetic_energy": "Se 63%, Te 21%"}, {"frequency_cm-1": 208, "symmetry": "A", "relative_intensity": 42, "raman_active": true, "kinetic_energy": "Se 64%, Ga 28%"}, {"frequency_cm-1": 238, "symmetry": "A", "relative_intensity": 88, "raman_active": true, "kinetic_energy": "Ga 55%, Se 41%"}, {"frequency_cm-1": 241, "symmetry": "A", "relative_intensity": 89, "raman_active": true, "kinetic_energy": "Ga 54%, Se 44%"}, {"frequency_cm-1": 372, "symmetry": "A", "relative_intensity": 100, "raman_active": true, "kinetic_energy": "P 84%"}, {"frequency_cm-1": 402, "symmetry": "A", "relative_intensity": 96, "raman_active": true, "kinetic_energy": "P 81%, Se 16%", "motion": "stretches P–Se"}, {"frequency_cm-1": 409, "symmetry": "A", "relative_intensity": 98, "raman_active": true, "kinetic_energy": "P 81%, Se 18%", "motion": "stretches P–Se"}]}, "structure": {"cell": {"a": 5.804, "b": 5.954, "c": 6.246, "alpha": 116.29, "beta": 117.35, "gamma": 90.65}, "sites": [["Ga", "1a", 0, 0, 0], ["P", "1a", 0.262, 0.7711, 0.5082], ["Te", "1a", 0.8555, 0.41, 0.2354], ["Se", "1a", 0.1556, 0.1139, 0.75], ["Se", "1a", 0.3775, 0.8747, 0.2634], ["Se", "1a", 0.5966, 0.6492, 0.7539]], "relaxed_in": "r²SCAN+rVV10", "starting_structure": "a calculated one from the Open Quantum Materials Database"}, "ground_state": {"method": "r²SCAN+rVV10", "program": "dft", "energy_above_hull_meV_per_atom": 59, "magnetic_order": "none"}, "notes_on_the_results": {"notes": ["The second strongest line, at 409 cm⁻¹, is 98% as strong as the strongest, so a small error could make them change places.", "The Born charges, as means over directions and each element's atoms, are 2.68 for Ga, 2.38 for P, −0.69 for Te and −1.46 for Se. A line's dipole needn't follow from the mean Born charges, since their principal values run from −1.42 to 0.16 for Te and from −2.45 to −0.34 for Se."]}, "run_times": {"this_property": ["r²SCAN+rVV10 finite-difference Γ-point phonons with their ground state (6 atoms, 120 k-points): 3.5 min on 16 vCPUs (Intel Xeon).", "r²SCAN DFPT permittivity and Born charges with their ground state (6 atoms, 120 k-points, further k-points of its own for the field's response): 54 s on 16 vCPUs (Intel Xeon).", "Together these used 70 vCPU-minutes."]}}